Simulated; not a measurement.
{"formula": "Ti10Ge3Sb3", "space_group": "P-62m", "property": "magnetic ground state among collinear orders", "method": {"name": "r²SCAN", "program": "dft", "known_error": "On metals with no moment on V to Ni or in an f shell in our tests, it told rightly whether a magnet has a net moment or is an antiferromagnet in 4 of 7, gave moments to 7 of 18 that have no magnetic order, and made weak magnets' moments several times too large. Its competing phases and elements may have used any of our builds. Put on one zero, their energies agreed within 0.13 meV per atom in nine of ten, but about one magnetic run in fifty ended in another state."}, "notes": ["The moments are spins alone, and a site's is that within a sphere whose radius is about 0.4 of its atom's shortest bond.", "A label such as Ti1 counts that element's sites, in the structure's order.", "The values with spin–orbit coupling rest on a further run, with no atom moved and the spins started along c. All the others leave it out.", "The polarisation is averaged over about 0.1 eV."], "caution": "Some of these results are doubtful; see the notes after them.", "structure": {"cell": {"a": 7.784, "c": 5.31}, "sites": [["Ti", "3f", 0.2582, 0, 0], ["Ti", "3g", 0.7672, 0, 0.5], ["Ti", "4h", "1/3", "2/3", 0.2384], ["Ge", "3f", 0.6189, 0, 0], ["Sb", "3g", 0.3995, 0, 0.5]], "relaxed_in": "r²SCAN", "starting_structure": "a calculated one from the Alexandria database"}, "values": {"magnetic_order": "ferromagnetic", "kind_of_order_is_decided_in_this_method": false, "net_moment_μB_per_formula_unit": 1.78, "magnetisation_T": 0.074, "site_moments_μB": {"Ti1": 0.17, "Ti2": 0.28}, "spin_polarisation_at_fermi_level_percent": 12, "with_spin_orbit": {"sizes_of_spin_moments_μB": {"Ti": {"from": 0.01, "to": 0.26}}, "net_spin_moment_μB_per_formula_unit": 1.56}, "without_it_on_the_same_k_points": {"sizes_of_spin_moments_μB": {"Ti": {"from": 0.01, "to": 0.26}}, "net_spin_moment_μB_per_formula_unit": 1.57}, "list_of_orders": [{"order": "parallel spins", "energy_meV_per_magnetic_atom": 0}, {"order": "spins opposed in half of the Ti1–Ti2 pairs at 3.28 Å, none of the Ti1–Ti1 pairs at 5.08 Å and all at 5.31 Å (0.2 μB on only half of the Ti)", "energy_meV_per_magnetic_atom": 2.9}, {"order": "spins opposed in all of the Ti1–Ti1 pairs at 5.08 Å and none at 5.31 Å (0.2 μB on only 1/3 of the Ti)", "energy_meV_per_magnetic_atom": 3.3}]}, "ground_state": {"method": "r²SCAN", "program": "dft", "energy_above_hull_meV_per_atom": 59}, "notes_on_the_results": {"notes": ["By their coarse meshes of k-points, the list's energies can be several meV off.", "The magnetic order is undecided, since the lowest states are too close to rank with confidence. One of them has opposed spins and no net moment, and the values are for another. DFT often gives a metal weak moments that the real one lacks, so this one's may not be real.", "This is the lowest state found from 14 collinear starts. The list's distances and energies, per magnetic atom, are from rougher runs with fewer k-points, on the structure relaxed from parallel spins. With the two compared states relaxed and with the full k-points, the best other state (spins opposed in none of the Ti1–Ti1 pairs at 5.08 Å and all at 5.31 Å) lies 1.0 meV per magnetic atom higher. The list leaves out further states, from +3.8 up. The atoms that count as magnetic here are 3/5 of the Ti."]}}